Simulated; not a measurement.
{"formula": "Mo3Ni2Pt4", "space_group": "C2/m", "property": "plasma frequency and Fermi velocity", "method": {"name": "r²SCAN", "program": "The DFT code and BoltzTraP2 26.3.1", "known_error": "In our tests on 28 metals, its plasma frequencies missed the measured ones by 13% in the median and were mostly too high, most of all in the magnets Fe and FeSn, at 1.7 and 2.6 times the measured."}, "notes": ["BoltzTraP2 interpolated the bands from 3682 irreducible k-points. The sums over the Fermi surface are at 300 K, without spin–orbit coupling. The plasma frequency is Drude's, unscreened. All electrons are taken to have one mean free path λ, which isn't calculated. Correlations that make electrons heavier are left out."], "values": {"plasma_frequency_eV": 3.2, "rms_fermi_velocity_1e5_m_per_s": 2.62, "resistivity_times_mean_free_path_1e-16_ohm_m2": 13.8, "lowest_plasma_frequency_eV": 3.04, "highest_plasma_frequency_eV": 3.37, "resistivity_times_mean_free_path_along_best_axis_1e-16_ohm_m2": 12.6, "resistivity_times_mean_free_path_along_worst_axis_1e-16_ohm_m2": 15.3}, "structure": {"cell": {"a": 8.67, "b": 3.792, "c": 8.182, "beta": 107.54}, "sites": [["Mo", "2a", 0, 0, 0], ["Mo", "4i", 0.3235, 0, 0.4393], ["Ni", "4i", 0.3408, 0, 0.7793], ["Pt", "4i", 0.0047, 0, 0.3298], ["Pt", "4i", 0.3302, 0, 0.1099]], "relaxed_in": "r²SCAN", "starting_structure": "a calculated one from the Alexandria database"}, "ground_state": {"method": "r²SCAN", "program": "dft", "energy_above_hull_meV_per_atom": 80, "magnetic_order": "none"}, "notes_on_the_results": {"notes": ["The plasma frequency is 3.37 eV along b, 3.18 at 8° from the normal to the ab plane and 3.04 at 8° from a, with a root mean square of 3.20. On their own k-mesh, these sums have 0.82 states per eV and atom at the Fermi level.", "The resistivity times λ is 12.6 × 10⁻¹⁶ Ω m² along b, 13.7 along [10−1] and 15.3 at 2° from [101], with a harmonic mean of 13.8."]}, "run_times": {"this_property": ["r²SCAN single point with band energies, 9 runs (9 atoms, 384 k-points): from 11 s (bands at 447 k-points) to 26 s (bands at 320 k-points) on 16 vCPUs, summing to 2.5 min.", "BoltzTraP2, band interpolation and Boltzmann transport, 3 runs (9 atoms, 7 bands): from 4 s (164 irreducible k-points) to 7 s (1,214 irreducible k-points) on 4 vCPUs (AMD EPYC), summing to 15 s.", "BoltzTraP2, band interpolation and Boltzmann transport (9 atoms, 7 bands, 3,682 irreducible k-points): 36 s on 32 vCPUs (AMD EPYC).", "Together these used 60 vCPU-minutes."]}}